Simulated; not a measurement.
{"title": "First ligand exchange, on hydroxylated monoclinic HfO₂(-111), with 2.3 terminal OH and 2.3 bridging OH per nm²: Si₂H₆ binds at O–H and loses SiH₃ as SiH₄", "sort": "first ligand exchange", "process": "Steps of this sort occur in a precursor's half-cycle of atomic layer deposition. These molecules and this surface are one of many combinations that were calculated for comparison, and need not be a working process.", "equation": "O–H* + Si₂H₆ → O–SiH₃* + SiH₄", "notation": "A star marks what is bound to the surface. SiH₃ is silyl.", "surface": "hydroxylated monoclinic HfO₂(-111), with 2.3 terminal OH and 2.3 bridging OH per nm²", "molecules": ["Si₂H₆, disilane", "SiH₄, silane"], "series": [{"series": "on several surfaces: Si₂H₆ binds at X–H and loses SiH₃ as SiH₄", "what_changes": "the surface", "here": "hydroxylated monoclinic HfO₂(-111), with 2.3 terminal OH and 2.3 bridging OH per nm²"}, {"series": "on hydroxylated monoclinic HfO₂(-111), with 2.3 terminal OH and 2.3 bridging OH per nm²: SiH₃L binds at O–H and loses L as HL", "what_changes": "the ligand L", "here": "SiH₃"}, {"series": "on hydroxylated monoclinic HfO₂(-111), with 2.3 terminal OH and 2.3 bridging OH per nm²: a precursor of Si binds at O–H and loses SiH₃ as SiH₄", "what_changes": "the rest of the precursor", "here": "Si₂H₆"}], "method": {"slab": "The slab was cut from the bulk crystal, with 3 trilayers, of which the lowest is held. Water was split on it, at places that were sought with the learned potential PET-MAD and ranked in r²SCAN+rVV10. Its back has the same ending, which is held too. The cell has r²SCAN+rVV10's own lattice constants. A terminal OH can lean over to bridge two Hf at almost no change of energy, so an adsorbate can move it. On the like face of ZrO₂ every OH is bridging. For this record DFT relaxed all but the 45 held atoms of the slab's 126 (Hf₃₆H₁₂O₇₈), in a periodic cell of 11.87 by 12.09 Å at 114° (1.31 nm²) that is 27.5 Å high. Any DFT that went into making the slab beforehand, as for its lattice constants, was done in our DFT code, another plane-wave PAW code.", "dft": "Plane-wave PAW DFT in VASP 6.6.1, with a cutoff of 500 eV, the Γ point alone, Gaussian smearing of 0.01 eV and a dipole correction. Each gas is one molecule in a box, at the same cutoff. The PAW datasets are VASP's H_GW, Hf_sv_GW, O_GW_new and Si, whose projectors are applied in real space on slabs. Structures were converged on r²SCAN+rVV10's own forces, to 0.03 eV/Å unless a doubt says otherwise, by our optimiser, in which a learned potential only chooses the next point. Each energy is then a single point from a fresh start, with its total moment held at a whole number. Where a closed shell on a slab had orbitals that polarise easily, or a narrow gap, a start with opposed moments was tried too, and a triplet if that won, if the gap was narrow or, in r²SCAN+rVV10, if one atom had filled and empty levels close together. A molecule with a small gap was tried at other total moments. Other methods began from r²SCAN+rVV10's moments, and on a slab kept an open shell's total. The lowest state is given, and that search can miss a lower one. The values in HSE06-D3(BJ), rev-vdW-DF2 and RPBE are such single points on r²SCAN+rVV10's structures, and not those methods' own minima or saddles. RPBE has no dispersion term, so can put a state that dispersion binds, as it does a large adsorbed molecule, far too high. Short launches in RPBE start each run, seed its spins, and print the charges of r²SCAN+rVV10's orbitals, which they then hold still. Their energies and forces, of which VASP can warn, aren't used.", "search": "Paths were searched with the potential PET-MAD (PET-MAD-S 1.6, learned from r²SCAN without spin), with D3(BJ) added. From 8 choices of reacting atoms it relaxed 224 poses with the bonds half made, tried to climb from 34 of them to saddles, and drove the bonds from 20 other starts, and found 20 paths, repeats included. The choices were of these sorts: at an OH bonded to one Hf, with that group's own hydrogen; at an OH bonded to two Hf, with that group's own hydrogen; at an OH bonded to two Hf, with the proton of a neighbour, an OH bonded to one Hf; at an OH bonded to one Hf, with the proton of a neighbour, an OH bonded to two Hf; at an O atom bonded to three Hf, with the proton of a neighbour, an OH bonded to two Hf; at an O atom bonded to three Hf, with the proton of a neighbour, an OH bonded to one Hf. A second learned potential made 172 further searches for saddles and relaxed 200 poses of the adsorbed gas. The path that is given began as the second potential's proposal. 7 of the lowest paths were then tried in DFT. The record gives one that runs downhill from the gas if there is one, and otherwise the lowest, preferring those without side reactions. Each saddle has a negative curvature in DFT, and was followed down on both sides. A lower path, or another reaction altogether, may exist. Any barrier between the gas and the path's start wasn't searched for in DFT.", "zero_point_terms": "They are harmonic, from the vibrations of 15 atoms at and around the reacting bonds, with all the others held. Each is for r²SCAN+rVV10's own states, and needn't suit a method whose value is between others. DFT's are from central differences of 0.03 Å, which soften the turning of an X–H, so that a free H₂'s or HF's reads up to about 200i cm⁻¹. "}, "known_errors": ["This sort of step missed our check against measurements. Against 4 measured apparent activation energies, of silanes with silica's OH and of water with Al–CH₃, with zero-point terms added, r²SCAN+rVV10 was off by 0.27 eV on average (31% of their mean size), and too low in 2. On the same structures the error was 0.26 eV (30%) in HSE06-D3(BJ), 0.28 eV (33%) in rev-vdW-DF2, 0.48 eV (56%) in RPBE. Of 5 differences over 0.3 eV between those cases, r²SCAN+rVV10 had the right sign in 3, and was off by 0.45 eV (55%) on average. One reference was measured in supercritical CO₂, and one is our slope through two measured rates. No barrier of a metal precursor, or on a nitride, was checked. As a rough test of energies, one molecule's ligand exchanges in r²SCAN+rVV10 released this share of a whole cycle's measured heat, which includes the film's condensation: 72% for Al₂O₃. These checks, and any counts of repeated searches, are from calculations in our DFT code, another code. On our DFT code's structures for 81 cases, VASP's barriers and energies differed from that code's by a mean 0.016 eV in r²SCAN+rVV10 (1.4% of their mean size), by 0.009 eV or less in HSE06-D3(BJ) and RPBE (under 1%), and by 0.031 eV in rev-vdW-DF2 (3%). In the 38 quickest of 64 cases that were repeated whole, r²SCAN+rVV10's values differed by a median 0.013 eV (1%). But three of those searches ended with another path or site, and had values up to fourfold, or 1.5 eV, apart.", "In 97 random steps of this kind, searched with one potential, a second search with twice the tries found a path more than 0.1 eV lower, or one with no barrier, in 16, where barriers averaged 0.9 eV. Three slower ones hadn't ended, and neither search can find a mechanism that wasn't among its routes.", "In our DFT code, a finer k-mesh moved barriers and reaction energies by under 0.01 eV on average (under 1%), and by 0.17 eV at most.", "Energies are electronic ones, extrapolated to no smearing, with no zero-point, thermal or entropy terms and no spin–orbit coupling. They hold for this slab and coverage, and the slab's size wasn't varied for this case."], "reacting_bonds": {"site_and_mechanism": "at an OH bonded to one Hf, with the proton of a neighbour, an OH bonded to two Hf", "bonds_to_form": ["H118–Si131", "Si127–O121"], "bonds_to_break": ["O115–H118", "Si127–Si131"], "pairs_that_the_search_drew_together": ["H124–O115"], "bonds_free_to_break_or_stay": ["O121–H124"]}, "outcome": "Three saddles were found on the path.", "values": [{"quantity": "barrier", "definition": "The energy of saddle 1 less that of the adsorbed complex. It's the path's largest rise from a minimum to a later saddle. The path itself starts 0.27 eV above the latter, and no barrier between those two was calculated. In RPBE, another of the path's saddles or minima gives a larger value, which is the one given.", "eV": {"r²SCAN+rVV10": 0.75, "HSE06-D3(BJ)": 0.73, "rev-vdW-DF2": 0.77, "RPBE": 0.9}, "agreement": "The slab's 3 methods with dispersion span 0.04 eV, or 5% of r²SCAN+rVV10's value.", "zero_point_term_to_add_eV": {"r²SCAN+rVV10": 0.0}}, {"quantity": "saddle's energy from the gas", "definition": "The energy of saddle 1 less that of the reactants apart. It's negative where the saddle lies below the gas's level. In RPBE, another of the path's saddles or minima gives a larger value, which is the one given.", "eV": {"r²SCAN+rVV10": 0.01, "HSE06-D3(BJ)": -0.14, "rev-vdW-DF2": 0.13, "RPBE": 1.17}, "agreement": "The slab's 3 methods with dispersion disagree on the sign, and span 0.27 eV.", "zero_point_term_to_add_eV": {"r²SCAN+rVV10": 0.06}}, {"quantity": "reverse barrier", "definition": "The energy of saddle 1 less that of the path's end. It's the largest such rise on the way back from the path's end. In RPBE, another of the path's saddles or minima gives a larger value, which is the one given.", "eV": {"r²SCAN+rVV10": 1.67, "HSE06-D3(BJ)": 1.6, "rev-vdW-DF2": 1.6, "RPBE": 1.63}, "agreement": "The slab's 3 methods with dispersion span 0.07 eV, or 4% of r²SCAN+rVV10's value.", "zero_point_term_to_add_eV": {"r²SCAN+rVV10": 0.03}}, {"quantity": "largest rise", "definition": "Each method's own largest rise from one state to a later one, between the reactants and the products, among the states that it calculated. In r²SCAN+rVV10 it's from the adsorbed complex to saddle 1.", "eV": {"r²SCAN+rVV10": 0.75, "HSE06-D3(BJ)": 0.73, "rev-vdW-DF2": 0.77, "RPBE": 1.17}, "agreement": "The slab's 3 methods with dispersion span 0.04 eV, or 5% of r²SCAN+rVV10's value.", "zero_point_term_to_add_eV": {"r²SCAN+rVV10": 0.0}}, {"quantity": "adsorption energy", "definition": "The energy of the adsorbed complex less that of the reactants apart. It's negative where the gas binds, before it reacts. Only places near the reacting sites were searched.", "eV": {"r²SCAN+rVV10": -0.74, "HSE06-D3(BJ)": -0.87, "rev-vdW-DF2": -0.65, "RPBE": 0.27}, "agreement": "The slab's 3 methods with dispersion agree on the sign, and span 0.22 eV, or 30% of r²SCAN+rVV10's value. RPBE, without dispersion, has the opposite sign to r²SCAN+rVV10.", "zero_point_term_to_add_eV": {"r²SCAN+rVV10": 0.06}}, {"quantity": "reaction energy", "definition": "The energy of the products apart less that of the reactants apart. It's negative where the step releases energy. The surface after was relaxed from this path's end, and may not be in its lowest form.", "eV": {"r²SCAN+rVV10": -1.23, "HSE06-D3(BJ)": -1.21, "rev-vdW-DF2": -1.11, "RPBE": -0.63}, "agreement": "The slab's 3 methods with dispersion agree on the sign, and span 0.12 eV, or 10% of r²SCAN+rVV10's value. RPBE, without dispersion, has the same sign as r²SCAN+rVV10.", "zero_point_term_to_add_eV": {"r²SCAN+rVV10": -0.03}}, {"quantity": "reaction energy to the lowest product found", "definition": "The same equation's energy, to the lowest product of a separate search over sites and conformers, which a learned potential proposed and DFT relaxed. No path to that product was calculated. This case's series take this value. Its route or site, before it relaxed: at an O atom bonded to three Hf, with the proton of a neighbour, an OH bonded to one Hf. In it O109 is bonded to Si127, Hf100, Hf107 and Hf97; O121 is bonded to Si127 and Hf97; Si127 is bonded to H128, H129, O121, O109, H130 and Hf97. It's the lower of the two in r²SCAN+rVV10, but in rev-vdW-DF2 and RPBE the product of the plain reaction energy lies lower.", "eV": {"r²SCAN+rVV10": -1.35, "HSE06-D3(BJ)": -1.42, "rev-vdW-DF2": -1.06, "RPBE": -0.36}, "agreement": "The slab's 3 methods with dispersion agree on the sign, and span 0.36 eV, or 27% of r²SCAN+rVV10's value. RPBE, without dispersion, has the same sign as r²SCAN+rVV10."}, {"quantity": "reaction energy before anything leaves", "definition": "The energy of the path's end less that of the reactants apart.", "eV": {"r²SCAN+rVV10": -1.67, "HSE06-D3(BJ)": -1.73, "rev-vdW-DF2": -1.48, "RPBE": -0.46}, "agreement": "The slab's 3 methods with dispersion agree on the sign, and span 0.25 eV, or 15% of r²SCAN+rVV10's value. RPBE, without dispersion, has the same sign as r²SCAN+rVV10.", "zero_point_term_to_add_eV": {"r²SCAN+rVV10": 0.03}}, {"quantity": "desorption energy of what leaves", "definition": "The energy of the products apart less that of the path's end. It includes the surface's relaxation afterwards, and no barrier to it was searched for.", "eV": {"r²SCAN+rVV10": 0.44, "HSE06-D3(BJ)": 0.52, "rev-vdW-DF2": 0.37, "RPBE": -0.17}, "agreement": "The slab's 3 methods with dispersion agree on the sign, and span 0.15 eV, or 34% of r²SCAN+rVV10's value. RPBE, without dispersion, has the opposite sign to r²SCAN+rVV10.", "zero_point_term_to_add_eV": {"r²SCAN+rVV10": -0.05}}], "rate_constants": {"about": "log₁₀ of rates in s⁻¹ over one saddle at one site, by harmonic transition-state theory. Each takes its method's energies, and r²SCAN+rVV10's quantum vibrations of the atoms that the zero-point terms cover, with those under 50 cm⁻¹ raised to that. The spread is that of the methods with dispersion. It isn't the whole error, since tunnelling, other paths, anharmonic motion and the other atoms' entropy are left out. None is given where a barrier is too low for the theory, or from a molecule that the method binds by under 3kT. They haven't been checked against measurements, and aren't rates of growth or etching.", "tables": [{"of": "From the gas over saddle 1. It's for a free site and an ideal gas at 1 Torr, and holds while adsorbed molecules mostly desorb again. None is given where they would mostly fill the site. In RPBE another saddle or minimum gives a larger rise, so there the step is probably slower.", "rates": [{"celsius": 100, "log10_per_second": {"r²SCAN+rVV10": -0.4, "HSE06-D3(BJ)": 1.5, "rev-vdW-DF2": -2.0, "RPBE": -15.6}, "spread_in_decades": 3.5}, {"celsius": 200, "log10_per_second": {"r²SCAN+rVV10": -0.2, "HSE06-D3(BJ)": 1.4, "rev-vdW-DF2": -1.5, "RPBE": -12.2}, "spread_in_decades": 2.9}, {"celsius": 300, "log10_per_second": {"r²SCAN+rVV10": 0.0, "HSE06-D3(BJ)": 1.3, "rev-vdW-DF2": -1.1, "RPBE": -9.9}, "spread_in_decades": 2.4}, {"celsius": 400, "log10_per_second": {"r²SCAN+rVV10": 0.1, "HSE06-D3(BJ)": 1.2, "rev-vdW-DF2": -0.8, "RPBE": -8.3}, "spread_in_decades": 2.0}]}, {"of": "From the adsorbed complex over saddle 1. The molecule can desorb instead, so this doesn't rank gases by how readily they react. In RPBE another saddle or minimum gives a larger rise, so there the step is probably slower.", "rates": [{"celsius": 100, "log10_per_second": {"r²SCAN+rVV10": 1.8, "HSE06-D3(BJ)": 2.0, "rev-vdW-DF2": 1.5, "RPBE": null}, "spread_in_decades": 0.5}, {"celsius": 200, "log10_per_second": {"r²SCAN+rVV10": 3.9, "HSE06-D3(BJ)": 4.1, "rev-vdW-DF2": 3.7, "RPBE": null}, "spread_in_decades": 0.4}, {"celsius": 300, "log10_per_second": {"r²SCAN+rVV10": 5.3, "HSE06-D3(BJ)": 5.4, "rev-vdW-DF2": 5.1, "RPBE": null}, "spread_in_decades": 0.3}, {"celsius": 400, "log10_per_second": {"r²SCAN+rVV10": 6.3, "HSE06-D3(BJ)": 6.4, "rev-vdW-DF2": 6.1, "RPBE": null}, "spread_in_decades": 0.3}]}, {"of": "Backwards from the path's end over saddle 1. The molecule can desorb instead, so this doesn't rank gases by how readily they react. In RPBE another saddle or minimum gives a larger rise, so there the step is probably slower.", "rates": [{"celsius": 100, "log10_per_second": {"r²SCAN+rVV10": -11.4, "HSE06-D3(BJ)": -10.4, "rev-vdW-DF2": -10.5, "RPBE": null}, "spread_in_decades": 1.0}, {"celsius": 200, "log10_per_second": {"r²SCAN+rVV10": -6.5, "HSE06-D3(BJ)": -5.7, "rev-vdW-DF2": -5.8, "RPBE": null}, "spread_in_decades": 0.8}, {"celsius": 300, "log10_per_second": {"r²SCAN+rVV10": -3.4, "HSE06-D3(BJ)": -2.7, "rev-vdW-DF2": -2.7, "RPBE": null}, "spread_in_decades": 0.7}, {"celsius": 400, "log10_per_second": {"r²SCAN+rVV10": -1.1, "HSE06-D3(BJ)": -0.5, "rev-vdW-DF2": -0.6, "RPBE": null}, "spread_in_decades": 0.6}]}]}, "notes": ["Where two minima follow each other on the path, the saddle between them wasn't located. They can differ in conformation or in bonding.", "HSE06-D3(BJ)'s exact exchange is on VASP's coarser grid (PRECFOCK = Fast). "], "states": {"about": "All of these are r²SCAN+rVV10's, unless a key names another method. An atom's number is its place in the cell, and a bonded neighbour is any atom within about 1.3 times the sum of the covalent radii, which at a saddle can be a mere contact. Energies count from the surface before the step, with any arriving gas far away. An imaginary wavenumber is from DFT's curvature along a direction that the optimiser's model gave, so its size is roughly a lower limit. Stiff vibrations are the harmonic ones above 1300 cm⁻¹, of the atoms around the reacting bonds alone. A slab's gap and edges are those of the whole thin slab at its k-points, surface states and underside included, so they aren't the material's own. Where a molecule has no bound empty level, its LUMO is a state of its box. The dipole is the whole cell's, and is positive where its positive end is on top. Bader's charges are from VASP's smooth valence density, in basins that critic2 found, and in tests lay up to 0.23 e from those of our DFT code (about 6% of Si's, and 10% of H's). Bader's charges are left out where their basins were doubtful, and on a slab with covalent bonds between like atoms, where their signs can mislead. Hirshfeld's are on another scale, and are usually several times smaller. ", "in_order": [{"state": "the surface before the step", "is": "a minimum", "lengths_Å": {"O115–H118": 1.0, "H124–O115": 3.27, "O121–H124": 0.96}, "stiff_vibrations_per_cm": [3113, 3812], "bonded_neighbours_Å": {"O115": "H118 1.00, Hf108 2.12, Hf92 2.16", "H118": "O115 1.00", "O121": "H124 0.96, Hf97 2.04", "H124": "O121 0.96"}, "bader_charges_e": {"O115": -1.34, "H118": 0.68, "O121": -1.29, "H124": 0.61}, "hirshfeld_charges_e": {"O115": -0.37, "H118": 0.1, "O121": -0.36, "H124": 0.14}, "gap_eV": {"r²SCAN+rVV10": 4.84, "HSE06-D3(BJ)": 5.93}, "band_edges_from_the_vacuum_eV": {"r²SCAN+rVV10": {"highest_filled": -7.02, "lowest_empty": -2.18}, "HSE06-D3(BJ)": {"highest_filled": -7.75, "lowest_empty": -1.82}}, "dipole_e_Å": 0.01}, {"state": "the arriving gas", "is": "a molecule of Si₂H₆", "lengths_Å": {"Si127–Si131": 2.33}, "stiff_vibrations_per_cm": [2206, 2213, 2216, 2217, 2226, 2227], "bonded_neighbours_Å": {"Si127": "H130 1.48, H129 1.48, H128 1.48, Si131 2.33", "Si131": "H132 1.48, H134 1.48, H133 1.48, Si127 2.33"}, "hirshfeld_charges_e": {"Si127": 0.22, "Si131": 0.22}, "homo_lumo_gap_eV": {"r²SCAN+rVV10": 7.19, "HSE06-D3(BJ)": 7.49}}, {"state": "the adsorbed complex", "is": "a minimum off the path, the lowest that was found with the gas whole, which may lie at another site", "energy_eV": -0.74, "lengths_Å": {"Si127–Si131": 2.34, "H130–Hf100": 2.32, "H133–Hf106": 2.32}, "stiff_vibrations_per_cm": [2144, 2191, 2196, 2232, 2244, 2254, 3102, 3800], "bonded_neighbours_Å": {"Hf100": "O79 1.99, O103 2.10, O112 2.12, O94 2.13, O109 2.16, O88 2.24, H130 2.32", "Hf106": "O84 2.01, O94 2.05, O86 2.13, O117 2.14, O111 2.16, O112 2.24, H133 2.32", "Si127": "H129 1.48, H130 1.49, H128 1.49, Si131 2.34", "H130": "Si127 1.49, Hf100 2.32", "Si131": "H134 1.48, H132 1.49, H133 1.50, Si127 2.34", "H133": "Si131 1.50, Hf106 2.32"}, "bader_charges_e": {"Hf100": 2.62, "Hf106": 2.65, "Si127": 1.94, "H130": -0.65, "Si131": 1.92, "H133": -0.66, "sum over the atoms from the gas": 0.05}, "hirshfeld_charges_e": {"Si127": 0.27, "H130": -0.07, "Si131": 0.26, "H133": -0.08}, "gap_eV": {"r²SCAN+rVV10": 4.84, "HSE06-D3(BJ)": 5.95}, "dipole_e_Å": 0.2, "other_bonds_since_the_reactants": "Hf100–H130 and Hf106–H133 formed"}, {"state": "the path's start", "is": "a minimum", "energy_eV": -0.48, "lengths_Å": {"H118–Si131": 3.16, "Si127–O121": 2.97, "O115–H118": 0.96, "Si127–Si131": 2.33, "H124–O115": 3.83, "O121–H124": 0.96}, "other_bonds_since_the_reactants": "Hf101–H129 formed"}, {"state": "saddle 1", "is": "a saddle", "energy_eV": 0.01, "lengths_Å": {"H118–Si131": 3.08, "Si127–O121": 1.9, "O115–H118": 0.96, "Si127–Si131": 2.4, "H124–O115": 1.92, "O121–H124": 0.98}, "angles_deg": {"O115–H118–Si131": 89, "Si127–Si131–H118": 104, "Si131–Si127–O121": 93, "H124–O121–Si127": 109}, "stiff_vibrations_per_cm": [1894, 1991, 2112, 2123, 2159, 2222, 3455, 3769], "bonded_neighbours_Å": {"O115": "H118 0.96, Hf92 2.17, Hf108 2.22", "H118": "O115 0.96", "O121": "H124 0.98, Si127 1.90, Hf97 2.17", "H124": "O121 0.98", "Si127": "H128 1.50, H129 1.52, H130 1.54, O121 1.90, Si131 2.40", "Si131": "H134 1.48, H132 1.49, H133 1.53, Si127 2.40"}, "bader_charges_e": {"O115": -1.33, "H118": 0.64, "O121": -1.44, "H124": 0.66, "Si127": 2.44, "Si131": 1.57}, "hirshfeld_charges_e": {"O115": -0.33, "H118": 0.15, "O121": -0.29, "H124": 0.1, "Si127": 0.24, "Si131": 0.22}, "gap_eV": {"r²SCAN+rVV10": 3.46, "HSE06-D3(BJ)": 4.29}, "dipole_e_Å": -0.22, "other_bonds_since_the_reactants": "Hf101–H129 and Hf108–H133 formed"}, {"state": "intermediate 1", "is": "a minimum", "energy_eV": -0.16, "lengths_Å": {"H118–Si131": 2.96, "Si127–O121": 1.73, "O115–H118": 0.97, "Si127–Si131": 2.55, "H124–O115": 1.82, "O121–H124": 0.99}, "other_bonds_since_the_reactants": "Hf101–H129, Hf108–Si131 and Hf108–H133 formed"}, {"state": "saddle 2", "is": "a saddle", "energy_eV": -0.13, "lengths_Å": {"H118–Si131": 2.93, "Si127–O121": 1.7, "O115–H118": 0.96, "Si127–Si131": 2.87, "H124–O115": 1.83, "O121–H124": 0.99}, "angles_deg": {"O115–H118–Si131": 89, "Si127–Si131–H118": 93, "Si131–Si127–O121": 90, "H124–O121–Si127": 111}, "stiff_vibrations_per_cm": [1854, 2024, 2091, 2148, 2158, 2197, 3229, 3773], "bonded_neighbours_Å": {"O115": "H118 0.96, Hf92 2.15, Hf108 2.23", "H118": "O115 0.96", "O121": "H124 0.99, Si127 1.70, Hf97 2.28", "H124": "O121 0.99", "Si127": "H130 1.48, H128 1.49, H129 1.51, O121 1.70, Si131 2.87", "Si131": "H134 1.49, H132 1.51, H133 1.56, Si127 2.87, Hf108 2.91"}, "bader_charges_e": {"O115": -1.35, "H118": 0.66, "O121": -1.51, "H124": 0.69, "Si127": 2.68, "Si131": 1.45}, "hirshfeld_charges_e": {"O115": -0.32, "H118": 0.16, "O121": -0.25, "H124": 0.11, "Si127": 0.34, "Si131": 0.07}, "gap_eV": {"r²SCAN+rVV10": 2.93, "HSE06-D3(BJ)": 3.64}, "dipole_e_Å": -0.16, "other_bonds_since_the_reactants": "Hf101–H129, Hf108–Si131 and Hf108–H133 formed"}, {"state": "intermediate 2", "is": "a minimum", "energy_eV": -0.57, "lengths_Å": {"H118–Si131": 2.83, "Si127–O121": 1.67, "O115–H118": 0.97, "Si127–Si131": 4.09, "H124–O115": 1.71, "O121–H124": 1.0}, "other_bonds_since_the_reactants": "Hf108–Si131 formed"}, {"state": "intermediate 3", "is": "a minimum", "energy_eV": -0.71, "lengths_Å": {"H118–Si131": 2.69, "Si127–O121": 1.67, "O115–H118": 0.97, "Si127–Si131": 5.2, "H124–O115": 1.58, "O121–H124": 1.02}, "other_bonds_since_the_reactants": "Hf108–Si131 formed"}, {"state": "saddle 3", "is": "a saddle", "energy_eV": -0.28, "lengths_Å": {"H118–Si131": 1.94, "Si127–O121": 1.63, "O115–H118": 1.16, "Si127–Si131": 5.26, "H124–O115": 1.02, "O121–H124": 1.58}, "angles_deg": {"O115–H118–Si131": 170, "Si127–Si131–H118": 42, "Si131–Si127–O121": 46, "H124–O121–Si127": 112}, "imaginary_wavenumber_per_cm": 720, "bonded_neighbours_Å": {"O115": "H124 1.02, H118 1.16, Hf92 2.21, Hf108 2.39", "H118": "O115 1.16, Hf108 2.20", "O121": "Si127 1.63, Hf97 2.09", "H124": "O115 1.02", "Si127": "H128 1.48, H129 1.48, H130 1.51, O121 1.63", "Si131": "H134 1.49, H132 1.50, H133 1.50, Hf108 2.90"}, "bader_charges_e": {"O115": -1.32, "H118": 0.34, "O121": -1.5, "H124": 0.69, "Si127": 2.79, "Si131": 1.61}, "hirshfeld_charges_e": {"O115": -0.26, "H118": 0.04, "O121": -0.35, "H124": 0.1, "Si127": 0.38, "Si131": 0.13}, "gap_eV": {"r²SCAN+rVV10": 3.76, "HSE06-D3(BJ)": 4.56}, "dipole_e_Å": -0.19, "other_bonds_since_the_reactants": "Hf108–Si131 formed"}, {"state": "the path's end", "is": "a minimum", "energy_eV": -1.67, "lengths_Å": {"H118–Si131": 1.5, "Si127–O121": 1.63, "O115–H118": 2.66, "Si127–Si131": 5.78, "H124–O115": 0.98, "O121–H124": 1.84}, "stiff_vibrations_per_cm": [2029, 2148, 2181, 2200, 2230, 2255, 2278, 3364], "bonded_neighbours_Å": {"O115": "H124 0.98, Hf108 2.14, Hf92 2.15", "H118": "Si131 1.50, Hf108 2.32", "O121": "Si127 1.63, Hf97 2.07", "H124": "O115 0.98", "Si127": "H129 1.49, H128 1.49, H130 1.51, O121 1.63", "Si131": "H133 1.47, H134 1.48, H132 1.48, H118 1.50"}, "bader_charges_e": {"O115": -1.34, "H118": -0.67, "O121": -1.5, "H124": 0.67, "Si127": 2.8, "Si131": 2.59}, "hirshfeld_charges_e": {"O115": -0.36, "H118": -0.08, "O121": -0.37, "H124": 0.1, "Si127": 0.37, "Si131": 0.33}, "gap_eV": {"r²SCAN+rVV10": 4.82, "HSE06-D3(BJ)": 5.94}, "dipole_e_Å": 0.04}, {"state": "the surface after the step", "is": "a minimum", "lengths_Å": {"Si127–O121": 1.63, "H124–O115": 0.99, "O121–H124": 1.83}, "stiff_vibrations_per_cm": [2028, 2185, 2206, 3344], "bonded_neighbours_Å": {"O115": "H124 0.99, Hf108 2.13, Hf92 2.18", "O121": "Si127 1.63, Hf97 2.06", "H124": "O115 0.99", "Si127": "H129 1.48, H128 1.49, H130 1.51, O121 1.63"}, "bader_charges_e": {"O115": -1.34, "O121": -1.5, "H124": 0.67, "Si127": 2.8}, "hirshfeld_charges_e": {"O115": -0.37, "O121": -0.37, "H124": 0.1, "Si127": 0.37}, "gap_eV": {"r²SCAN+rVV10": 4.81, "HSE06-D3(BJ)": 5.92}, "band_edges_from_the_vacuum_eV": {"r²SCAN+rVV10": {"highest_filled": -7.12, "lowest_empty": -2.3}, "HSE06-D3(BJ)": {"highest_filled": -7.86, "lowest_empty": -1.94}}, "dipole_e_Å": -0.07}, {"state": "the leaving gas", "is": "a molecule of SiH₄", "lengths_Å": {"H118–Si131": 1.48}, "stiff_vibrations_per_cm": [2233, 2243, 2244, 2245], "bonded_neighbours_Å": {"H118": "Si131 1.48", "Si131": "H134 1.48, H133 1.48, H118 1.48, H132 1.48"}, "bader_charges_e": {"H118": -0.65, "Si131": 2.59}, "hirshfeld_charges_e": {"H118": -0.07, "Si131": 0.29}, "homo_lumo_gap_eV": {"r²SCAN+rVV10": 8.76, "HSE06-D3(BJ)": 9.02}}]}, "structures": {"about": "Positions in Å of the reacting groups and the atoms that hold them, with the vacuum along +z. The slab is periodic in its plane, so two bonded atoms may be printed a cell apart. The minima and saddles are r²SCAN+rVV10's.", "the path's start": "Hf92 7.76 5.36 14.47; Hf97 8.26 9.32 14.85; Hf101 5.14 10.58 14.82; Hf108 4.99 7.16 15.07; O115 6.69 6.29 16.09; H118 6.49 5.63 16.76; O121 8.12 9.43 16.85; H124 8.91 9.17 17.34; Si127 5.68 10.27 18.31; H128 6.77 10.81 19.15; H129 5.89 10.74 16.93; H130 4.39 10.90 18.75; Si131 5.43 7.97 18.60; H132 6.69 7.23 18.78; H133 4.67 7.34 17.47; H134 4.56 7.74 19.78", "saddle 1": "Hf92 7.75 5.34 14.46; Hf97 8.24 9.31 14.73; Hf101 5.14 10.57 14.85; Hf108 4.97 7.16 15.08; O115 6.76 6.34 16.10; H118 6.57 5.72 16.81; O121 7.80 8.92 16.82; H124 7.49 7.98 16.77; Si127 6.63 9.90 17.95; H128 7.85 10.73 18.17; H129 5.74 10.59 16.94; H130 5.86 10.49 19.14; Si131 5.22 8.01 18.37; H132 5.74 6.91 19.25; H133 4.66 7.15 17.23; H134 3.96 8.52 18.97", "saddle 2": "Hf92 7.74 5.33 14.46; Hf97 8.25 9.30 14.68; Hf101 5.14 10.59 14.83; Hf108 4.96 7.19 15.15; O115 6.77 6.32 16.11; H118 6.62 5.75 16.88; O121 7.82 8.80 16.86; H124 7.40 7.90 16.78; Si127 6.85 9.85 17.77; H128 7.81 11.00 17.74; H129 5.65 10.47 17.10; H130 6.65 9.57 19.21; Si131 4.86 7.81 17.99; H132 5.17 6.72 18.99; H133 3.98 6.91 17.06; H134 3.75 8.59 18.61", "saddle 3": "Hf92 7.75 5.32 14.46; Hf97 8.25 9.29 14.75; Hf101 5.15 10.59 14.81; Hf108 4.92 7.20 15.06; O115 6.87 6.38 16.19; H118 5.95 6.50 16.87; O121 8.19 8.55 16.71; H124 7.39 7.22 16.45; Si127 9.46 8.32 17.71; H128 10.25 9.54 17.97; H129 8.95 7.77 18.99; H130 10.42 7.25 17.21; Si131 4.37 6.99 17.90; H132 4.28 5.71 18.66; H133 2.97 7.24 17.43; H134 4.68 8.08 18.88", "the path's end": "Hf92 7.73 5.35 14.49; Hf97 8.25 9.29 14.77; Hf101 5.15 10.58 14.81; Hf108 4.99 7.15 15.07; O115 6.70 6.36 16.09; H118 4.44 7.05 17.32; O121 8.17 8.65 16.73; H124 7.22 7.10 16.49; Si127 9.43 8.38 17.73; H128 10.28 9.58 17.97; H129 8.91 7.89 19.03; H130 10.35 7.28 17.25; Si131 3.69 7.95 18.26; H132 3.68 7.21 19.54; H133 2.32 8.14 17.76; H134 4.44 9.22 18.41"}, "run_times": ["search for the step's paths with the learned potential PET-MAD and D3(BJ) (134 atoms): 10,917 s on 16 vCPUs (AMD EPYC).", "first guesses at the step's saddles with the learned potential PET-MAD and D3(BJ) (134 atoms): 526 s on 16 vCPUs (AMD EPYC).", "searches for saddles and their ends with a learned potential, and not DFT, 3 runs (134 atoms): 47 to 639 s each on one shared H100.", "turning groups about their bonds, with no energies: 4 s on 4 vCPUs (AMD EPYC).", "relaxations with a learned potential, and not DFT, 2 runs (129 to 134 atoms): 37 to 46 s each on one shared H100.", "checks of the proposed structures with the learned potential PET-MAD and D3(BJ), 2 runs (134 atoms): 49 to 468 s each on 8 vCPUs (AMD EPYC, Intel Xeon).", "r²SCAN+rVV10 relaxation in VASP, with the learned potential PET-MAD choosing the steps (126 atoms): 1,140 s on 16 vCPUs (Intel Xeon).", "r²SCAN+rVV10 single point in VASP, after a rough start in RPBE, 19 runs (126 to 134 atoms): 359 to 1,591 s each on 32 vCPUs (AMD EPYC, Intel Xeon).", "r²SCAN+rVV10 relaxation of a molecule in VASP, with the learned potential PET-MAD choosing the steps, 3 runs (5 to 8 atoms): 84 to 269 s each on 8 vCPUs (AMD EPYC).", "r²SCAN+rVV10 single point of a molecule in VASP, after a rough start in RPBE, 3 runs (5 to 8 atoms): 97 to 201 s each on 8 vCPUs (AMD EPYC).", "r²SCAN+rVV10 search for saddles and their ends in VASP, with the learned potential PET-MAD choosing the steps (134 atoms): 32,187 s on 32 vCPUs (AMD EPYC).", "r²SCAN+rVV10 relaxation in VASP, with the learned potential PET-MAD choosing the steps, 10 runs (126 to 134 atoms): 516 to 1,653 s each on 32 vCPUs (AMD EPYC, Intel Xeon).", "search for the lowest product with the learned potential PET-MAD and D3(BJ) (134 atoms): 740 s on 16 vCPUs (AMD EPYC).", "rev-vdW-DF2 single point in VASP, after a rough start in RPBE, 8 runs (126 to 134 atoms): 343 to 1,761 s each on 16 vCPUs (AMD EPYC, Intel Xeon).", "RPBE single point in VASP, after a rough start in RPBE, 8 runs (126 to 134 atoms): 312 to 1,477 s each on 16 vCPUs (AMD EPYC, Intel Xeon).", "HSE06-D3(BJ) single point in VASP, after a rough start in RPBE, 8 runs (126 to 134 atoms): 1,248 to 5,029 s each on 32 vCPUs (AMD EPYC).", "rev-vdW-DF2 single point of a molecule in VASP, after a rough start in RPBE, 2 runs (5 to 8 atoms): 39 to 43 s each on 8 vCPUs (AMD EPYC).", "RPBE single point of a molecule in VASP, after a rough start in RPBE, 2 runs (5 to 8 atoms): 30 to 44 s each on 8 vCPUs (AMD EPYC, Intel Xeon).", "HSE06-D3(BJ) single point of a molecule in VASP, after a rough start in RPBE, 2 runs (5 to 8 atoms): 29 to 39 s each on 8 vCPUs (AMD EPYC).", "r²SCAN+rVV10 force constants by finite differences in VASP, 7 runs (126 to 134 atoms): 5,608 to 18,320 s each on 32 vCPUs (AMD EPYC).", "r²SCAN+rVV10 force constants by finite differences in VASP, 2 runs (5 to 8 atoms): 618 to 2,566 s each on 8 vCPUs (AMD EPYC, Intel Xeon)."]}